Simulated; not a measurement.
{"step": "CO* → C* + O*", "covered_by": "F*, 12 in the cell, or 10.7 a nm²", "face": "Mo(110)", "about": "Part of a network of reactions for the thermal atomic layer deposition of Mo on itself. The slab was cut from the crystal at rev-vdW-DF2's lattice (a = 3.149 Å), and is 6.7 Å thick, with its lowest 50% of atoms held. In rev-vdW-DF2's tests of this slab with Cl, CO and an adatom, a finer k-mesh than the energies' moved an energy of adsorption by up to 0.03 eV (1.5%), a wider cell (where the site was the same) by 0.02 eV (0.8%), and more held layers by 0.02 eV (0.9%), where the percentages are of those energies' mean size. ", "method": "Plane-wave PAW DFT in our DFT code. rev-vdW-DF2 made the structures and vibrations, from starts that learned potentials proposed, and r²SCAN+rVV10, optB88-vdW and RPBE are single points on those structures. optB88-vdW is close kin to rev-vdW-DF2, so their agreement shows little. RPBE has no dispersion, so it binds large fragments too weakly, to the slab and to each other. A star marks what is adsorbed. Energies are electronic, with no zero-point energy unless they say so. PET-MAD ran with D3 dispersion. The slab is Mo64, with its lowest 32 atoms held, in a cell of 1.12 nm² by 22.5 Å, with a dipole correction. Its k-mesh is 2×2 shifted for structures and 3×3 for energies, which are extrapolated from a Gaussian smearing of 0.2 eV. Each energy had a search for lower electronic states. rev-vdW-DF2's also tested for a magnet, and the other methods have spin only where it found one. In a bond or a structure the slab's atoms are marked (s) and the layer's (l), and z is from the slab's highest atom under the layer alone. Atoms count as bonded within 1.22 times the sum of their covalent radii plus 0.1 Å, and hollows of different stacking aren't told apart. Wavenumbers are with the slab held still, so by the reduced mass the stretch of a bond to one of its atoms is too low, by up to about half where that atom is much the lighter. The layer is held still too, so the stretch of a heavy atom's bond to one of its light atoms can be several times too low. The layer's copies are spectators, and whatever the equation names is added to them. Every structure has that same count, which stay whole on the slab but are arranged anew, and its energy is taken against the layer alone, as its own search arranged it, which needn't be the lowest way. What is added can squeeze the spectators into the rest of a small cell, which can cost more than on a wide face at this coverage. Only a metal atom that is added, bare or in a complex, may bond to spectators, and not if one of its ligands is their like. Any other bond to one counts as another species, and so as another step. Whether such a layer would form, or last at a process's temperature, isn't tested here. Each reactant and product is at its lowest found, in a cell of its own with the whole layer.", "the_layer_alone_in_rev-vdW-DF2": {"copies_by_their_bonds": {"F to 3 Mo": 8, "F to 2 Mo": 4}}, "search": "The learned potential PET-MAD began 18 scans and 40 guesses with the bonds half made, tried tops in 112 further arrangements of the spectators, and refined the lowest. DFT tried 3 of its lowest paths, and a lower one may exist. Moves between sites, of the spectators too, are taken to be faster than the step.", "known_errors": ["Against 15 barriers of small molecules on Ru, Rh, Ir and NiAl, derived from measurements (three are those of functionals that match molecular beams, one of them RPBE), the mean absolute error was 0.41 eV (46% of the mean size) in rev-vdW-DF2, 0.50 (55%) in r²SCAN+rVV10, 0.35 (39%) in optB88-vdW and 0.16 (18%) in RPBE. On average rev-vdW-DF2 put the 7 from the gas 0.56 eV (77%) too low, the 5 splittings on the surface 0.29 eV (31%) too low and the 3 recombinations 0.28 eV (22%) too high. In rev-vdW-DF2, 29 differences between them of over 0.2 eV (0.87 on average) were 58% off, and 86% had the right sign. So rev-vdW-DF2 missed our pass mark (0.2 eV and 25%, with differences under 50% off and 85% right in sign). RPBE met it. Trends between faces are barely tested. No measured case had a halogen, a precursor or a large ligand, or was on Mo or a silicide.", "That check is of clean faces. Among spectators only two values were checked, water's binding among O on Ru and CO's barrier to burning among O on Rh (with 0.44 of a layer, against the measured 0.5), and the mean absolute error was 0.18 eV (20% of the mean size) in rev-vdW-DF2, 0.33 (37%) in r²SCAN+rVV10, 0.18 (21%) in optB88-vdW and 0.27 (30%) in RPBE. These are too few for a pass.", "A lower arrangement may exist. A fragment that is no step's reactant has seldom had such a start.", "Of 161 random states and tops on covered faces, a search twice as long from another seed found one lower by over 0.1 eV for 29 (18%), by 1.12 eV at most, and only a higher one for 25. It found one for 1 of the 2 that had none.", "In 14 random cases with no spin in the narrower cells, VASP's r²SCAN+rVV10 gave the saddles' heights over their two ends within 0.008 eV of this program's on average (1.0% of their mean size), and 0.04 eV at worst."], "outcome": "The top is a saddle that was converged on DFT's forces, with a negative curvature along its mode. DFT relaxations from its two sides gave the structures before and after it. Those could stop at 0.05 eV/Å, so either may be a shelf and no true minimum.", "top_above_the_reactants_eV": {"covered": {"rev-vdW-DF2": 1.08, "r²SCAN+rVV10": 1.05, "optB88-vdW": 1.25, "RPBE": 1.64, "range": "0.59 eV, 47% of their mean size (0.20 eV without RPBE)"}, "clean": {"rev-vdW-DF2": 0.83, "r²SCAN+rVV10": 0.9, "optB88-vdW": 0.82, "RPBE": 1.03}}, "top_above_the_free_molecule_eV": {"covered": {"rev-vdW-DF2": -0.46, "r²SCAN+rVV10": -0.64, "optB88-vdW": -0.25, "RPBE": 0.52, "range": "1.16 eV, 248% of their mean size (0.39 eV without RPBE)", "signs": "differ, but only by RPBE's"}, "clean": {"rev-vdW-DF2": -1.14, "r²SCAN+rVV10": -1.26, "optB88-vdW": -1.08, "RPBE": -0.42}}, "top_above_the_products_eV": {"covered": {"rev-vdW-DF2": 2.9, "r²SCAN+rVV10": 3.11, "optB88-vdW": 2.93, "RPBE": 2.93, "range": "0.21 eV, 7% of their mean size (0.21 eV without RPBE)"}, "clean": {"rev-vdW-DF2": 2.56, "r²SCAN+rVV10": 2.78, "optB88-vdW": 2.54, "RPBE": 2.42}}, "reaction_energy_eV": {"covered": {"rev-vdW-DF2": -1.82, "r²SCAN+rVV10": -2.06, "optB88-vdW": -1.68, "RPBE": -1.28, "range": "0.78 eV, 46% of their mean size (0.38 eV without RPBE)", "signs": "agree"}, "clean": {"rev-vdW-DF2": -1.73, "r²SCAN+rVV10": -1.88, "optB88-vdW": -1.71, "RPBE": -1.4}}, "rise_of_the_top_from_the_clean_face_eV": {"rev-vdW-DF2": 0.68, "r²SCAN+rVV10": 0.62, "optB88-vdW": 0.84, "RPBE": 0.94, "range": "0.32 eV, 42% of their mean size (0.22 eV without RPBE)", "signs": "agree"}, "rates": {"about": "By transition-state theory, at kT/h over the highest in free energy of the top and the two sides, with no tunnelling, diffusion or count of equivalent paths. Where two fragments meet, a constant is per site, and is to be multiplied by both coverages. The adsorbate's atoms vibrate harmonically on a rigid slab, with imaginary modes and those under 50 cm⁻¹ raised to that, which understates the entropy of what is loosely bound. They leave out the layer's own vibrations and the entropy of its arrangements.", "°C": [200, 300, 400], "forward": {"rev-vdW-DF2_zero_point_change_to_the_top_eV": -0.05, "rev-vdW-DF2_prefactor_over_the_top_at_300_°C_per_s": "3.3e+11", "log10_rate_constant_per_s": {"rev-vdW-DF2": [0.5, 2.4, 3.8], "r²SCAN+rVV10": [0.8, 2.7, 4.0], "optB88-vdW": [-1.3, 0.9, 2.5], "RPBE": [-5.5, -2.5, -0.4], "range": [6.3, 5.2, 4.4], "range_without_RPBE": [2.1, 1.8, 1.5]}}, "backward": {"rev-vdW-DF2_zero_point_change_to_the_top_eV": -0.04, "rev-vdW-DF2_prefactor_over_the_top_at_300_°C_per_s": "1.2e+13", "log10_rate_constant_per_s": {"rev-vdW-DF2": [-17.4, -12.0, -8.3], "r²SCAN+rVV10": [-19.7, -13.9, -9.9], "optB88-vdW": [-17.7, -12.3, -8.5], "RPBE": [-17.7, -12.3, -8.5], "range": [2.3, 1.9, 1.6], "range_without_RPBE": [2.3, 1.9, 1.6]}}, "from_the_gas": {"about": "Of an ideal gas that is trapped at every collision, and then either leaves or takes this step, on 15 sites a nm². It assumes a free way to where the path begins, which may be a ready hole in the layer, so the real chance may be orders of magnitude lower.", "collisions_per_site_and_s_at_10_Pa": [15000.0, 14000.0, 13000.0], "log10_chance_per_collision_if_the_way_in_is_free": {"rev-vdW-DF2": [-0.1, -0.3, -0.7], "r²SCAN+rVV10": [0.0, 0.0, -0.1], "optB88-vdW": [-1.6, -2.0, -2.2], "RPBE": [-9.7, -8.7, -7.9], "range": [9.7, 8.7, 7.8], "range_without_RPBE": [1.6, 2.0, 2.1]}}}, "in_rev-vdW-DF2": {"apart": {"CO*": "C to 1 Mo", "C*": "C to 5 Mo", "O*": "O to 3 Mo"}, "along_the_path": {"before": {"eV_against_the_top_on_the_structures_mesh": -0.85, "parting_C1–O2_Å": 1.32, "bonded": "C to 4 Mo; O to 2 Mo"}, "top": {"eV_against_the_top_on_the_structures_mesh": 0.0, "parting_C1–O2_Å": 1.79, "bonded": "C to 5 Mo; O to 2 Mo"}, "after": {"eV_against_the_top_on_the_structures_mesh": -2.13, "parting_C1–O2_Å": 2.76, "bonded": "C to 5 Mo; O to 3 Mo"}}, "at_the_top": {"bonds_to_the_slab_Å": {"C1–Mo(s)": [1.96, 2.02, 2.07, 2.21, 2.42], "O2–Mo(s)": [2.01, 2.06]}, "bader_charge_e": -1.76, "bader_charges_e": {"C1": -0.94, "O2": -0.82}, "work_function_eV": {"the_layer_alone": 5.59, "with_it": 5.8}, "wavenumbers_cm-1": "485i 231 376 509 538 779", "to_the_nearest_spectators_Å": ["O2–F(l) 2.87", "C1–F(l) 2.95", "O2–F(l) 2.97"], "structure_Å": "C1 0.00 0.00 0.21; O2 1.34 0.17 1.39; Mo(s) 0.02 -0.01 -2.20; Mo(s) 1.88 -1.12 -0.05; Mo(s) 1.17 1.62 -0.07; Mo(s) -1.10 -1.61 0.03; Mo(s) -1.68 1.17 -0.12; F(l) 3.02 -2.15 1.41; F(l) 0.00 -2.63 1.54; F(l) 1.26 3.14 1.45"}}, "doubts": ["The barrier to getting through the layer from the gas has no estimate here, and may be what limits this step."], "run_times": ["a search for a fragment's layers with the learned potential PET-MAD (90 atoms): 5,253 s on 16 vCPUs (AMD EPYC).", "anneals by molecular dynamics, and relaxations with a learned potential, and not DFT (76 atoms): 202 s on one shared H100.", "relaxations with a learned potential, and not DFT (76 atoms): 2 s on one shared H100.", "rev-vdW-DF2 relaxation of a slab in our DFT code, 5 runs (76 atoms): 44 to 184 s each on 16 vCPUs (AMD EPYC, Intel Xeon).", "rev-vdW-DF2 single point on a slab in our DFT code, with a search for lower electronic states, 3 runs (76 to 78 atoms): 23 to 526 s each on 16 vCPUs (AMD EPYC, Intel Xeon).", "a search for a fragment's poses with the learned potential PET-MAD (66 atoms): 71 s on 16 vCPUs (AMD EPYC).", "a search for a step's saddles with the learned potential PET-MAD, 2 runs (66 to 78 atoms): 467 to 1,265 s each on 16 vCPUs (AMD EPYC, Intel Xeon).", "a search for a fragment's poses among spectators with the learned potential PET-MAD (78 atoms): 277 s on 16 vCPUs (Intel Xeon).", "rev-vdW-DF2 search for a saddle and its ends in our DFT code, with the learned potential PET-MAD choosing the steps (78 atoms): 1,077 s on 16 vCPUs (AMD EPYC).", "r²SCAN+rVV10 single point on a slab in our DFT code, with a search for lower electronic states, 2 runs (76 to 78 atoms): 183 to 504 s each on 16 vCPUs (Intel Xeon).", "optB88-vdW single point on a slab in our DFT code, with a search for lower electronic states, 2 runs (76 to 78 atoms): 45 to 71 s each on 16 vCPUs (AMD EPYC, Intel Xeon).", "RPBE single point on a slab in our DFT code, with a search for lower electronic states, 2 runs (76 to 78 atoms): 31 to 43 s each on 16 vCPUs (AMD EPYC).", "rev-vdW-DF2 force constants of an adsorbate by finite differences in our DFT code (78 atoms): 151 s on 16 vCPUs (AMD EPYC)."]}